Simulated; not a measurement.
{"material": "amorphous SiO₂/largely crystalline HfO₂ with an oxide layer of 75% Zr and 25% Na", "family": "dipole layers between amorphous silica and largely crystalline hafnia", "design": {"dopant": "Zr", "codopant": "Na", "share": 25}, "added_cations_1e14_per_cm2": {"Na": 1.81, "Zr": 5.44}, "method": "Learned potentials made this structure. NEP89 quenched the two films, and PET-MAD relaxed them, and then, with every mass set to 25 u, melted the middle of the stack at 5000 K, held it at 3200 K for 4.5 ps, cooled it to 1400 K in 9 ps and then to 100 K, and relaxed it. r²SCAN at 500 eV (PAW, Γ point, dipole correction) then relaxed it for up to 12 steps, towards 0.12 eV/Å. Atoms tagged 0 stayed where the potentials put them, and those tagged 2 moved as one body. The undoped stacks' and crystalline oxides' values were calculated beforehand in the DFT code, with the same PAW files. A threshold shift is the vacuum step of a blank, which is the same stack with a layer of HfO₂, less this stack's.", "check_against_measurements": "This method missed its check: for six elements, differences between mean shifts were 0.32 V off, where 0.25 was allowed and predicting no change gives 0.44. That supports a large change's direction, and not its size. The other quantities are unchecked. No measured shift was compared for Na. No measured shift was compared for Zr.", "limits": "There is no silicon channel, gate metal or fixed charge, and the layer was put at the interface by hand. The potentials have no explicit long-range electrostatics. PET-MAD's energies favour large dipoles more than r²SCAN's do, so it probably exaggerates differences between layers. The slab's free faces can set its gap. The melt's height is fixed by an assumed volume for each oxide, which the added thickness mostly repeats.", "note": "This is one small glass. Its step scatters from glass to glass by 0.6 to 1.2 V, depending on the layer, so only the mean of many is a prediction. A state's shares are as the DFT code divides it among the atoms, and another division would give other shares.", "zero_of_the_shifts": "The blank only adds HfO₂ to HfO₂, which should shift nothing, yet its vacuum step lies 0.26 ± 0.05 V from that of the stack with no layer, for an unknown cause. So the zero of these shifts is unsure by about that much, and those from the blank were mostly more negative than the measured ones.", "threshold_shift_of_all_cells_V": {"mean": -0.462, "standard_error": 0.076, "cells": 128, "mean_from_the_stack_with_no_layer": -0.198}, "r2SCAN": {"vacuum_step_hafnia_less_silica_eV": -1.633, "slab_gap_eV": 4.268, "highest_filled_state_shares": {"O": 0.95, "Si": 0.0, "Hf": 0.05, "Zr": 0.0, "Na": 0.0}, "lowest_empty_state_shares": {"O": 0.36, "Si": 0.02, "Hf": 0.16, "Zr": 0.46, "Na": 0.0}, "threshold_shift_V": 0.866, "largest_force_left_eV_per_angstrom": 0.191, "dopants": {"Na": {"effective_coordination_number": 5.35, "oxygen_bond_angstrom": 2.416, "share_of_its_oxygens_on_Si": 0.5, "share_of_its_oxygens_on_Hf": 0.58}, "Zr": {"effective_coordination_number": 4.98, "oxygen_bond_angstrom": 2.08, "share_of_its_oxygens_on_Si": 0.54, "share_of_its_oxygens_on_Hf": 0.46}}, "Si_O_Si_bridges": 39, "oxygens_on_one_Si": 18, "O_O_bonds": 0}, "structure_from_the_learned_potentials": {"cell_angstrom": [10.5, 10.5, 29.0], "elements": "O Si Si O O Si Si O O Si O O O O O O Si Si O O O O O Si O O O O O Si O O Si Si Si O O O O O Si O Si O O Si O Si O O O O O O Si Si Si O Si O Si O O O O O Si Si Si O O O O O Hf O O O O O Hf O Hf O Hf O O O O Hf O O O O O Hf O Hf Hf O Hf O O Hf Hf O O O O Hf O O Hf O O Hf Hf O Hf Hf O Hf Hf O O O Hf O O O O Hf O Hf O O Hf Hf O O O O O O Zr Na O Na O Zr O Zr O O O O O O Zr Zr O Zr O O O", "tags": "100010010110110111110011000011111010011100101100100110011100101100100111222212212121221211222221122221211212112212211212111111212112211222111111111111111111111111111", "positions_angstrom": [[2.734, 4.367, 10.056], [0.858, 0.258, 6.633], [0.683, 7.931, 6.285], [0.767, 7.976, 7.915], [7.973, 10.078, 11.329], [5.648, 7.048, 6.54], [1.409, 3.101, 6.698], [3.427, 4.655, 19.72], [6.904, 7.275, 5.487], [2.55, 0.172, 11.108], [4.95, 7.621, 12.167], [8.52, 2.298, 8.16], [1.688, 9.776, 14.921], [1.781, 9.402, 10.334], [2.857, 6.079, 8.005], [3.793, 9.637, 11.419], [0.102, 6.128, 15.995], [5.352, 0.663, 13.671], [9.33, 7.541, 11.225], [3.299, 7.064, 10.184], [10.346, 3.455, 6.44], [1.143, 9.414, 5.751], [3.056, 4.337, 14.998], [9.416, 9.218, 11.207], [4.306, 6.373, 5.884], [8.108, 4.556, 6.939], [7.948, 8.412, 7.572], [8.141, 2.042, 5.687], [0.59, 2.832, 10.6], [7.602, 2.55, 9.537], [9.602, 4.903, 11.444], [0.75, 6.146, 9.842], [4.961, 6.686, 13.457], [8.178, 8.204, 5.951], [6.562, 0.073, 10.669], [1.36, 10.481, 8.156], [1.685, 6.778, 5.757], [10.022, 2.605, 13.038], [6.223, 9.392, 9.581], [9.318, 0.617, 14.853], [8.206, 0.493, 6.241], [6.148, 6.028, 7.688], [0.078, 3.663, 11.887], [6.993, 0.261, 7.336], [10.155, 9.828, 12.489], [3.483, 8.007, 11.499], [1.627, 2.932, 8.285], [8.802, 3.104, 6.764], [9.914, 9.439, 9.661], [5.395, 8.51, 7.269], [6.852, 3.969, 9.19], [8.264, 2.454, 11.032], [2.295, 7.414, 12.455], [9.749, 0.4, 6.755], [2.838, 5.842, 6.411], [2.013, 2.896, 9.832], [9.669, 6.155, 10.385], [4.646, 2.05, 14.101], [6.639, 9.308, 8.004], [1.596, 1.596, 6.065], [2.181, 3.576, 16.161], [2.412, 4.269, 6.125], [5.856, 0.647, 12.081], [6.499, 1.366, 9.696], [9.667, 7.594, 5.762], [8.064, 9.692, 5.246], [2.366, 5.892, 9.544], [0.899, 9.18, 9.006], [7.376, 5.182, 8.256], [8.553, 5.939, 9.184], [0.868, 1.228, 20.154], [2.843, 1.518, 10.196], [4.723, 6.484, 21.942], [4.393, 8.234, 23.753], [3.244, 9.984, 23.328], [7.202, 4.734, 23.707], [0.858, 4.547, 20.094], [9.646, 8.237, 23.751], [7.244, 9.988, 21.748], [0.918, 2.824, 18.157], [0.581, 1.234, 22.221], [5.464, 7.985, 16.243], [5.837, 4.734, 22.229], [6.404, 6.434, 18.048], [3.247, 2.984, 23.325], [1.95, 4.74, 23.704], [6.213, 1.165, 20.091], [7.25, 6.478, 21.746], [6.035, 3.039, 18.159], [7.418, 10.051, 19.562], [4.72, 2.984, 21.934], [4.719, 9.987, 21.943], [9.972, 6.488, 21.938], [1.948, 1.234, 23.694], [9.645, 4.74, 23.754], [2.345, 10.024, 19.643], [3.6, 9.518, 17.418], [8.5, 6.485, 23.331], [5.835, 1.236, 22.232], [9.643, 1.23, 23.749], [8.499, 2.985, 23.336], [6.427, 9.914, 17.801], [1.995, 2.988, 21.741], [2.324, 2.938, 19.631], [4.915, 4.696, 18.174], [7.251, 2.985, 21.749], [0.971, 10.108, 18.151], [9.971, 2.988, 21.945], [3.36, 1.233, 19.529], [10.138, 1.248, 18.527], [9.965, 9.984, 21.933], [7.204, 8.234, 23.699], [10.204, 4.512, 18.368], [1.995, 9.982, 21.74], [1.999, 6.484, 21.741], [7.379, 2.908, 19.574], [7.487, 6.474, 19.742], [4.39, 1.239, 23.753], [4.945, 8.21, 18.248], [3.247, 6.483, 23.329], [8.63, 8.113, 19.3], [5.268, 3.916, 14.381], [2.348, 6.469, 19.625], [3.432, 8.3, 19.765], [1.425, 4.291, 12.518], [8.999, 10.188, 17.713], [0.586, 4.738, 22.226], [8.684, 1.133, 19.89], [1.952, 8.236, 23.698], [8.64, 4.879, 19.601], [0.894, 8.353, 20.073], [8.498, 9.984, 23.33], [7.201, 1.239, 23.708], [6.914, 6.661, 16.016], [6.136, 8.283, 20.031], [4.392, 4.73, 23.748], [0.585, 8.238, 22.223], [5.833, 8.236, 22.229], [9.134, 5.75, 16.652], [8.904, 2.872, 18.093], [6.096, 4.789, 20.058], [1.513, 2.26, 15.469], [3.756, 7.104, 14.529], [0.43, 6.106, 14.414], [8.142, 1.792, 12.988], [10.36, 8.301, 14.078], [3.267, 3.441, 17.416], [4.839, 1.174, 17.898], [5.684, 4.836, 16.125], [2.222, 5.691, 13.562], [6.822, 0.572, 14.413], [7.876, 10.114, 15.98], [0.468, 7.666, 16.388], [3.748, 6.51, 18.046], [4.494, 9.943, 14.245], [0.648, 6.427, 18.527], [8.168, 8.262, 15.606], [4.411, 5.183, 13.028], [10.382, 8.369, 18.257], [0.801, 0.862, 14.108], [6.404, 6.383, 14.093], [3.395, 8.932, 15.479], [0.99, 4.777, 16.542], [1.954, 0.768, 12.474], [7.05, 3.237, 13.672]]}, "structure_after_r2SCAN": {"cell_angstrom": [10.5, 10.5, 29.0], "elements": "O Si Si O O Si Si O O Si O O O O O O Si Si O O O O O Si O O O O O Si O O Si Si Si O O O O O Si O Si O O Si O Si O O O O O O Si Si Si O Si O Si O O O O O Si Si Si O O O O O Hf O O O O O Hf O Hf O Hf O O O O Hf O O O O O Hf O Hf Hf O Hf O O Hf Hf O O O O Hf O O Hf O O Hf Hf O Hf Hf O Hf Hf O O O Hf O O O O Hf O Hf O O Hf Hf O O O O O O Zr Na O Na O Zr O Zr O O O O O O Zr Zr O Zr O O O", "tags": "100010010110110111110011000011111010011100101100100110011100101100100111222212212121221211222221122221211212112212211212111111212112211222111111111111111111111111111", "positions_angstrom": [[2.869, 4.258, 9.99], [0.858, 0.258, 6.633], [0.683, 7.931, 6.285], [0.767, 7.976, 7.915], [7.976, 10.041, 11.29], [5.648, 7.048, 6.54], [1.409, 3.101, 6.698], [4.247, 4.434, 19.266], [6.904, 7.275, 5.487], [2.724, 0.045, 10.955], [5.297, 7.504, 12.009], [8.52, 2.298, 8.16], [1.787, 9.617, 14.664], [1.797, 9.318, 10.318], [2.857, 6.079, 8.005], [3.973, 9.491, 11.156], [0.951, 5.974, 15.739], [5.61, 0.332, 13.659], [9.476, 7.51, 11.205], [3.374, 6.848, 10.319], [10.346, 3.455, 6.44], [1.143, 9.414, 5.751], [3.524, 3.989, 14.647], [9.42, 9.194, 11.126], [4.306, 6.373, 5.884], [8.108, 4.556, 6.939], [7.948, 8.412, 7.572], [8.141, 2.042, 5.687], [0.73, 2.699, 10.567], [7.637, 2.545, 9.541], [9.74, 4.828, 11.431], [0.824, 6.057, 9.822], [5.531, 6.534, 13.281], [8.178, 8.204, 5.951], [6.548, 0.068, 10.64], [1.36, 10.481, 8.156], [1.685, 6.778, 5.757], [10.245, 2.502, 12.965], [6.247, 9.377, 9.568], [9.56, 0.568, 14.689], [8.206, 0.493, 6.241], [6.148, 6.028, 7.688], [0.234, 3.576, 11.826], [6.993, 0.261, 7.336], [10.162, 9.914, 12.354], [3.787, 7.9, 11.499], [1.627, 2.932, 8.285], [8.802, 3.104, 6.764], [9.898, 9.444, 9.601], [5.395, 8.51, 7.269], [6.852, 3.969, 9.19], [8.438, 2.336, 10.936], [2.717, 7.476, 12.662], [9.749, 0.4, 6.755], [2.838, 5.842, 6.411], [2.135, 2.789, 9.779], [9.747, 6.081, 10.366], [5.103, 1.676, 14.42], [6.639, 9.308, 8.004], [1.596, 1.596, 6.065], [2.748, 3.246, 15.951], [2.412, 4.269, 6.125], [5.837, 0.568, 12.032], [6.502, 1.384, 9.706], [9.667, 7.594, 5.762], [8.064, 9.692, 5.246], [2.434, 5.783, 9.537], [0.899, 9.18, 9.006], [7.376, 5.182, 8.256], [8.592, 5.903, 9.201], [1.699, 1.018, 19.652], [2.988, 1.403, 10.044], [5.591, 6.254, 21.484], [5.26, 8.004, 23.295], [4.112, 9.754, 22.869], [8.069, 4.504, 23.249], [1.695, 4.251, 19.666], [10.514, 8.007, 23.292], [8.112, 9.758, 21.289], [1.774, 2.614, 17.646], [1.448, 1.004, 21.763], [6.683, 8.01, 15.852], [6.705, 4.504, 21.77], [7.205, 6.194, 17.562], [4.115, 2.754, 22.867], [2.817, 4.51, 23.245], [7.057, 0.977, 19.676], [8.118, 6.248, 21.287], [6.847, 2.82, 17.689], [8.229, 9.853, 19.136], [5.588, 2.754, 21.476], [5.586, 9.757, 21.484], [10.839, 6.258, 21.479], [2.816, 1.004, 23.235], [10.513, 4.51, 23.296], [3.149, 9.799, 19.142], [4.231, 9.159, 16.95], [9.368, 6.255, 22.872], [6.703, 1.007, 21.774], [10.511, 1.0, 23.291], [9.366, 2.756, 22.877], [7.076, 9.81, 17.477], [2.863, 2.758, 21.283], [3.174, 2.681, 19.165], [5.742, 4.485, 17.743], [8.118, 2.755, 21.291], [1.721, 9.874, 17.662], [10.839, 2.758, 21.487], [4.199, 0.978, 18.988], [10.91, 1.01, 18.029], [10.832, 9.755, 21.474], [8.072, 8.004, 23.241], [11.0, 4.309, 18.042], [2.863, 9.752, 21.282], [2.867, 6.254, 21.282], [8.184, 2.687, 19.12], [8.275, 6.251, 19.272], [5.257, 1.009, 23.295], [5.747, 8.016, 17.756], [4.115, 6.254, 22.87], [9.442, 7.873, 18.944], [5.678, 3.595, 14.194], [3.229, 6.262, 19.182], [4.26, 8.089, 19.331], [1.646, 4.205, 12.344], [9.673, 9.903, 17.359], [1.454, 4.509, 21.768], [9.523, 0.925, 19.442], [2.819, 8.007, 23.239], [9.436, 4.651, 19.241], [1.697, 8.206, 19.623], [9.366, 9.754, 22.871], [8.069, 1.009, 23.25], [7.81, 6.457, 15.538], [6.936, 8.037, 19.555], [5.259, 4.5, 23.29], [1.452, 8.008, 21.764], [6.701, 8.006, 21.771], [10.002, 5.75, 16.488], [9.733, 2.684, 17.676], [6.906, 4.564, 19.6], [1.958, 2.015, 15.226], [4.409, 6.84, 14.462], [1.042, 5.913, 14.158], [8.48, 1.404, 12.836], [10.934, 8.009, 13.423], [4.061, 3.174, 16.992], [5.474, 1.062, 17.099], [6.37, 4.67, 15.694], [2.814, 5.398, 13.282], [7.155, 0.034, 14.14], [8.317, 9.656, 15.685], [1.654, 7.406, 16.098], [4.584, 6.303, 17.587], [4.627, 9.636, 14.029], [1.453, 6.222, 18.237], [9.174, 7.958, 15.176], [4.984, 5.016, 12.826], [11.147, 8.139, 17.872], [1.021, 0.763, 13.94], [7.068, 6.38, 13.697], [3.408, 8.589, 15.172], [1.731, 4.59, 16.265], [2.202, 0.636, 12.334], [7.357, 2.845, 13.494]]}, "run_times": ["melt and quench of 2 cells with the learned potential PET-MAD, 64 runs (165 atoms): 2,110 to 6,546 s each on 4 vCPUs (AMD EPYC, Intel Xeon).", "r²SCAN relaxation, 128 runs (165 atoms): 109 to 1,124 s each on 16 vCPUs (AMD EPYC, Intel Xeon).", "HSE06 single point, 4 runs (165 atoms): 453 to 757 s each on 16 vCPUs (AMD EPYC)."]}